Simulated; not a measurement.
{"formula": "Li2BaSnTe4", "space_group": "I-42m", "property": "band gap", "method": {"name": "HSE06, without phonons or spin–orbit coupling, but for the values that name the coupling", "program": "dft", "known_error": "In our tests on 150 semiconductors to which it gave 1 to 4 eV, HSE06 missed the measured gap by 0.3 eV on average, and was up to about 1 eV too narrow in ionic ones."}, "notes": ["The change that spin–orbit coupling makes to the gap is from HSE06 made self-consistent with it.", "Coordinates of k are in the reciprocal axes of the conventional cell."], "values": {"band_gap_eV": 1.22, "gap_type": "direct", "valence_top_at": "zone-boundary point k = (0, 0, 1)", "conduction_bottom_at": "zone-boundary point k = (0, 0, 1)", "least_direct_gap_eV": 1.22, "band_gap_with_spin_orbit_eV": 1.21, "least_direct_gap_with_spin_orbit_eV": 1.21}, "structure": {"cell": {"a": 7.72, "c": 8.914}, "sites": [["Li", "4d", 0, 0.5, 0.25], ["Ba", "2a", 0, 0, 0], ["Sn", "2b", 0, 0, 0.5], ["Te", "8i", 0.2065, 0.2065, 0.3238]], "relaxed_in": "r²SCAN+rVV10", "starting_structure": "a calculated one, made by putting other elements into a structure from the Materials Project or the Crystallography Open Database and relaxing it with the learned potential PET-OMat"}, "ground_state": {"method": "r²SCAN+rVV10", "program": "dft", "energy_above_hull_meV_per_atom": 2, "band_gap_eV": 0.81, "band_gap_with_spin_orbit_eV": 0.81, "magnetic_order": "none"}, "run_times": {"this_property": ["HSE06 single point with band energies (8 atoms, 75 k-points, bands at 1 k-point): 15 s on 16 vCPUs (AMD EPYC).", "HSE06 single point (8 atoms, 16 k-points): 10 s on 16 vCPUs (AMD EPYC).", "HSE06+SOC single point (8 atoms, 16 k-points): 36 s on 16 vCPUs (Intel Xeon 6975P-C).", "Together these used 16 vCPU-minutes."]}}